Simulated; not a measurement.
{"formula": "InSiSe3", "space_group": "C2/m", "property": "relaxed structure and formation energy", "method": {"name": "r²SCAN+rVV10", "program": "dft", "known_error": "On layered crystals in our tests, it missed measured formation enthalpies by 0.08 eV per atom and volumes by 1.9% on average. Its competing phases and elements may have used any of our builds. Put on one zero, their energies agreed within 0.13 meV per atom in nine of ten, but about one magnetic run in fifty ended in another state."}, "notes": ["The hull is built from a list of measured and predicted phases of these elements, in the same method. Most of those were relaxed by a learned potential and then loosely by DFT, which in a few left the potential's cell as it was.", "A label such as Se1 counts that element's sites, in the structure's order.", "The formation energy is relative to fcc In, diamond Si and trigonal Se."], "caution": "Some of these results are doubtful; see the notes after them.", "values": {"formation_energy_eV_per_atom": -0.505, "energy_above_hull_meV_per_atom": 112, "cohesive_energy_eV_per_atom": 3.62, "band_gap_eV": 0.92, "gap_is_direct": false, "least_direct_gap_eV": 1.31, "density_g_per_cm3": 4.98, "volume_Å3_per_atom": 25.34, "magnetic_order": "none", "dimensions_of_bonding": 2, "is_polar": false, "nearest_neighbours_Å": {"Si–Se": 2.28, "In–Se": 2.75}, "neighbours": {"In": "5 Se (2 at 2.75, 2 at 2.87 and 1 at 2.94 Å) and 1 In at 2.77 Å", "Si": "4 Se (2 at 2.28 and 2 at 2.34 Å) [SiSe₄ tetrahedron, angles 105 to 113°]", "Se1": "2 Si at 2.34 Å (105° apart)", "Se2": "1 Si at 2.28 Å and 3 In (2 at 2.87 and 1 at 2.94 Å)", "Se3": "1 Si at 2.28 Å and 2 In at 2.75 Å"}, "shortest_distances_of_other_pairs_Å": {"Si–Si": 3.72, "In–Si": 3.86}, "lowest_mixture_of_other_formulas": [{"formula": "SiSe2", "space_group": "P2_1/c", "share_of_atoms": 0.6, "formation_energy_eV_per_atom": -0.504, "structure_is_by_analogy": true}, {"formula": "InSe", "space_group": "R3m", "share_of_atoms": 0.4, "formation_energy_eV_per_atom": -0.654, "structure_is_from": "the Materials Project"}], "energy_above_that_mixture_meV_per_atom": 59}, "structure": {"cell": {"a": 13.063, "b": 3.724, "c": 10.424, "beta": 91.78}, "sites": [["In", "4i", 0.0912, 0, 0.4362], ["Si", "4i", 0.403, 0, 0.2054], ["Se", "4i", 0.1432, 0, 0.9197], ["Se", "4i", 0.3118, 0, 0.3888], ["Se", "4i", 0.4239, 0, 0.7574]], "relaxed_in": "r²SCAN+rVV10", "before_relaxation": {"source": "a calculated one from the Alexandria database", "space_group": "C2/m", "cell": {"a": 14.636, "b": 3.75, "c": 10.671, "beta": 96.83}, "sites": [["In", "4i", 0.0828, 0, 0.4527], ["Si", "4i", 0.4065, 0, 0.2237], ["Se", "4i", 0.1386, 0, 0.9038], ["Se", "4i", 0.3174, 0, 0.3908], ["Se", "4i", 0.4339, 0, 0.7402]]}}, "notes_on_the_results": {"notes": ["DFT reaches this structure both by itself and after a learned potential has taken the relaxation's first steps. No distortion of lower symmetry was looked for, except any that an order of spins or orbitals brings, so the crystal may be unstable against one.", "Through its 5 Se, In shares edges with 4 In, and corners with 5 Si. Through its 4 Se, Si shares corners with 5 In and 2 Si (Si–Se–Si 105°).", "The strongest bonds, judged by their lengths, form layers, and the shortest contact between those is Se–Se at 3.71 Å.", "The crystal lies 112 meV per atom above another structure of this formula, one built by analogy with a form of InSiTe₃, in space group P-31m. That structure has a formation energy of −0.616 eV per atom and 25.0 Å³ per atom, and is listed with 10 atoms in its primitive cell. On its own mesh of k-points, that structure's gap is 1.3 eV in r²SCAN+rVV10.", "The SiSe₂ in the mixture lies 15 meV per atom below a measured form, which is in space group Ibam (COD 2107125).", "No moments survive from a start with parallel spins.", "The band gap is indirect, from a point near k = (0, 0.15, 0) to a point near k = (0.54, 0, −0.2). The least direct gap lies at a point near k = (0.39, 0, −0.28). Here k is in the reciprocal axes of the conventional cell.", "At its size, the gap in r²SCAN+rVV10 is typically 20 to 40% too narrow, by our tests, and can be under half the real one."]}, "run_times": {"relaxation_and_ground_state": ["The learned potential PET-MAD, first guess at the structure, which DFT may not use (10 atoms): 15 s on 4 vCPUs (AMD EPYC).", "r²SCAN+rVV10 single point, 2 runs (10 atoms, spin-polarised): 17 s (40 k-points) and 18 s (36 k-points) on 4 vCPUs (AMD EPYC).", "r²SCAN+rVV10 relaxation, 3 runs (10 atoms): from 7 s (96 k-points, 2 steps) to 22 s (80 k-points, 14 steps) on 16 vCPUs (AMD EPYC), summing to 39 s.", "r²SCAN+rVV10 relaxation, 2 runs (10 atoms, 24 k-points): 15 s (5 steps) and 26 s (9 steps) on 4 vCPUs (AMD EPYC).", "r²SCAN+rVV10 single point with band energies, 3 runs (10 atoms, 40 k-points): from 7 s (bands at 54 k-points) to 10 s (bands at 50 k-points) on 16 vCPUs (AMD EPYC), summing to 25 s.", "Together these used 23 vCPU-minutes."]}}